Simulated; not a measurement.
{"formula": "KNO", "space_group": "C2/m", "property": "relaxed structure and formation energy", "method": {"name": "r²SCAN", "program": "our DFT code", "known_error": "On oxides and halides in our tests, it missed measured formation enthalpies by 0.07 eV per atom and volumes by 1% on average. Its competing phases and elements may have used any of our builds. Put on one zero, their energies agreed within 0.13 meV per atom in nine of ten, but about one magnetic run in fifty ended in another state."}, "notes": ["A learned potential took the relaxation's first steps, and DFT finished it. No distortion of lower symmetry was looked for, except any that an order of spins or orbitals brings, so the crystal may be unstable against one.", "The hull is built from a list of measured and predicted phases of these elements, in the same method. Most of those were relaxed by a learned potential and then loosely by DFT, which in a few left the potential's cell as it was.", "The formation energy is relative to bcc K, N₂ molecules and O₂ molecules.", "The gap in r²SCAN is typically 20 to 30% too narrow, by our tests."], "caution": "Some of these results are doubtful; see the notes after them.", "values": {"formation_energy_eV_per_atom": -0.844, "energy_above_hull_meV_per_atom": 22, "cohesive_energy_eV_per_atom": 3.67, "band_gap_eV": 2.8, "gap_is_direct": true, "least_direct_gap_eV": 2.8, "density_g_per_cm3": 2.45, "volume_Å3_per_atom": 15.61, "magnetic_order": "none", "dimensions_of_bonding": 3, "is_polar": false, "nearest_neighbours_Å": {"N–N": 1.27, "N–O": 1.35, "K–O": 2.62}, "neighbours": {"K": "5 O (1 at 2.62, 2 at 2.80 and 2 at 2.85 Å) and 4 N (2 at 2.97 and 2 at 3.02 Å) [2 more N at 3.27 Å]", "N": "1 N at 1.27 Å, 1 O at 1.35 Å (N–N–O 113°) and 4 K (2 at 2.97 and 2 at 3.02 Å)", "O": "1 N at 1.35 Å and 5 K (1 at 2.62, 2 at 2.80 and 2 at 2.85 Å)"}, "shortest_distances_of_other_pairs_Å": {"K–K": 3.4}, "lowest_mixture_of_other_formulas": [{"formula": "K3NO4", "space_group": "Pnma", "share_of_atoms": 0.533, "formation_energy_eV_per_atom": -1.158, "structure_is_from": "the Materials Project"}, {"formula": "N2", "space_group": "Pa-3", "share_of_atoms": 0.267, "formation_energy_eV_per_atom": -0.016, "structure_is_from": "the Materials Project"}, {"formula": "K2O", "space_group": "Fm-3m", "share_of_atoms": 0.2, "formation_energy_eV_per_atom": -1.167, "structure_is_from": "the Materials Project"}], "energy_above_that_mixture_meV_per_atom": 11}, "structure": {"cell": {"a": 12.292, "b": 3.648, "c": 4.308, "beta": 104.1}, "sites": [["K", "4i", 0.1401, 0, 0.1716], ["N", "4i", 0.4708, 0, 0.3565], ["O", "4i", 0.3595, 0, 0.3351]], "relaxed_in": "r²SCAN", "before_relaxation": {"source": "a calculated one from the Alexandria database", "space_group": "C2/m", "cell": {"a": 12.512, "b": 3.759, "c": 4.357, "beta": 103.88}, "sites": [["K", "4i", 0.1413, 0, 0.1725], ["N", "4i", 0.4709, 0, 0.3574], ["O", "4i", 0.3605, 0, 0.3372]]}}, "repeats": [{"of": "relaxation and ground state", "report": ["VASP relaxed KNO again in r²SCAN, from our DFT code's structure but with its own starting spins, with VASP's own PAW files and energies of the elements. Our DFT code's values are in brackets.", "It has space group C2/m, with a = 12.286 Å (12.292 Å), b = 3.649 Å (3.648 Å), c = 4.305 Å (4.308 Å), β = 104.05° (104.10°), and no atom shifted by more than 0.004 Å within the cell.", "Formation energy: −0.846 eV per atom (−0.844).", "Volume: 15.60 Å³ per atom (15.61).", "Gap: 2.80 eV (2.80)."], "run_times": {"this_calculation": ["The learned potential PET-OMat, finite-difference Hessian to precondition DFT's relaxation (6 atoms): 9 s on 4 vCPUs (Intel Xeon)."]}}], "notes_on_the_results": {"notes": ["The crystal lies 22 meV per atom above another structure of this formula, one built by analogy with a form of NaNO, in space group P2_1/c. That structure has a formation energy of −0.866 eV per atom and 16.4 Å³ per atom, and is listed with 24 atoms in its primitive cell. On its own mesh of k-points, that structure's gap is 3.9 eV in r²SCAN.", "No moments survive from a start with parallel spins.", "The band gap is direct, at a point near k = (0.99, 0.46, −0.5). Here k is in the reciprocal axes of the conventional cell."]}, "run_times": {"relaxation_and_ground_state": ["The learned potential PET-MAD, first guess at the structure, which DFT may not use (6 atoms): 11 s on 4 vCPUs (Intel Xeon).", "Our DFT code, r²SCAN single point, 2 runs (6 atoms): 7 s (96 k-points, spin-polarised) and 8 s (392 k-points) on 4 vCPUs (Intel Xeon).", "Our DFT code, r²SCAN relaxation (6 atoms, 96 k-points, 8 steps): 17 s on 4 vCPUs (Intel Xeon).", "Our DFT code, r²SCAN single point with band energies, 3 runs (6 atoms, 120 k-points): from 6 s (bands at 25 k-points) to 14 s (bands at 205 k-points) on 4 vCPUs (Intel Xeon), summing to 26 s.", "Together these used 4.6 vCPU-minutes."]}}